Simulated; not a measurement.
{"formula": "TaPd6Zn", "space_group": "P4/mmm", "property": "relaxed structure and formation energy", "method": {"name": "r²SCAN", "program": "dft", "known_error": "On alloys and other crystals with few anions or none in our tests, it missed measured formation enthalpies by 0.05 eV per atom and volumes by 1.5% on average. Its competing phases and elements may have used any of our builds. Put on one zero, their energies agreed within 0.13 meV per atom in nine of ten, but about one magnetic run in fifty ended in another state."}, "notes": ["A learned potential took the relaxation's first steps, and DFT finished it. No distortion of lower symmetry was looked for, except any that an order of spins or orbitals brings, so the crystal may be unstable against one.", "The values with spin–orbit coupling rest on a further run, with no atom moved. All the others leave it out.", "The hull is built from a list of measured and predicted phases of these elements, in the same method. Most of those were relaxed by a learned potential and then loosely by DFT, which in a few left the potential's cell as it was.", "In our tests the cohesive energies of 22 transition metals missed by 0.4 eV per atom on average, and a compound carries its elements' errors in proportion.", "The states at the Fermi level are averaged over about 0.1 eV.", "A label such as Pd1 counts that element's sites, in the structure's order.", "The formation energy is relative to bcc Ta, fcc Pd (ferromagnetic in r²SCAN, unlike the real metal; the moments lower that metal by about 10 meV per Pd atom) and hcp Zn."], "values": {"formation_energy_eV_per_atom": -0.485, "energy_above_hull_meV_per_atom": 0, "cohesive_energy_eV_per_atom": 4.74, "band_gap_eV": 0.0, "states_at_fermi_level_per_eV_per_atom": 0.35, "unenhanced_sommerfeld_coefficient_mJ_per_K2_per_mol_of_atoms": 0.83, "density_g_per_cm3": 12.34, "volume_Å3_per_atom": 14.88, "magnetic_order": "none", "formation_energy_with_spin_orbit_eV_per_atom": -0.484, "band_gap_with_spin_orbit_eV": 0.0, "states_at_fermi_level_with_spin_orbit_per_eV_per_atom": 0.35, "dimensions_of_bonding": 3, "is_polar": false, "nearest_neighbours_Å": {"Pd–Pd": 2.74, "Ta–Pd": 2.74, "Pd–Zn": 2.77}, "neighbours": {"Ta": "12 Pd (8 at 2.74 and 4 at 2.77 Å) [cuboctahedron]", "Pd1": "8 Pd at 2.74 Å and 4 Ta at 2.77 Å [cuboctahedron]", "Pd2": "8 Pd at 2.77 Å and 4 Zn at 2.77 Å [cuboctahedron]", "Pd3": "2 Ta at 2.74 Å, 8 Pd (2 at 2.74 and 6 at 2.77 Å) and 2 Zn at 2.77 Å [cuboctahedron]", "Zn": "12 Pd at 2.77 Å [cuboctahedron]"}, "shortest_distances_of_other_pairs_Å": {"Ta–Zn": 3.87, "Ta–Ta": 3.92, "Zn–Zn": 3.92}, "lowest_mixture_of_other_formulas": [{"formula": "TaPd5", "space_group": "Cmmm", "share_of_atoms": 0.5, "formation_energy_eV_per_atom": -0.4, "structure_is_from": "Alexandria"}, {"formula": "Pd5Zn3", "space_group": "Pbam", "share_of_atoms": 0.333, "formation_energy_eV_per_atom": -0.512, "structure_is_by_analogy": true}, {"formula": "TaPd3", "space_group": "I4/mmm", "share_of_atoms": 0.167, "formation_energy_eV_per_atom": -0.481, "structure_is_from": "the Materials Project"}], "energy_above_that_mixture_meV_per_atom": -34}, "structure": {"cell": {"a": 3.923, "c": 7.734}, "sites": [["Ta", "1a", 0, 0, 0], ["Pd", "1c", 0.5, 0.5, 0], ["Pd", "1d", 0.5, 0.5, 0.5], ["Pd", "4i", 0, 0.5, 0.2469], ["Zn", "1b", 0, 0, 0.5]], "relaxed_in": "r²SCAN", "before_relaxation": {"source": "a calculated one from the Alexandria database", "space_group": "P4/mmm", "cell": {"a": 3.957, "c": 7.817}, "sites": [["Ta", "1a", 0, 0, 0], ["Pd", "1c", 0.5, 0.5, 0], ["Pd", "1d", 0.5, 0.5, 0.5], ["Pd", "4i", 0, 0.5, 0.2467], ["Zn", "1b", 0, 0, 0.5]]}}, "notes_on_the_results": {"notes": ["The relaxed crystal is itself among the listed phases, one from Alexandria.", "No lower state came from starting with parallel or opposed spins."]}, "run_times": {"relaxation_and_ground_state": ["The learned potential PET-MAD, first guess at the structure, which DFT may not use (8 atoms): 12 s on 4 vCPUs (AMD EPYC).", "r²SCAN single point, 12 runs: from 6 s (8 atoms, 294 k-points, light settings) to 33 s (16 atoms, 196 k-points, spin-polarised, light settings) on 4 vCPUs (AMD EPYC), summing to 2.7 min.", "r²SCAN single point (16 atoms, 192 k-points, spin-polarised, light settings): 11 s on 16 vCPUs (AMD EPYC).", "r²SCAN relaxation (8 atoms, 294 k-points, 5 steps): 14 s on 4 vCPUs (AMD EPYC).", "r²SCAN single point with band energies (8 atoms, 384 k-points, bands at 186 k-points): 15 s on 4 vCPUs (AMD EPYC).", "r²SCAN single point with density of states (8 atoms, 144 k-points, 1,152-point k-mesh for the density of states): 13 s on 4 vCPUs (AMD EPYC).", "r²SCAN+SOC single point with density of states (8 atoms, 144 k-points, 1,152-point k-mesh for the density of states): 15 s on 16 vCPUs (AMD EPYC).", "Together these used 21 vCPU-minutes."]}}